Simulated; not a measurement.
{"formula": "CaGa2O4", "space_group": "Pbcm", "property": "effective masses", "method": {"name": "r²SCAN without spin–orbit coupling or phonons, as the bare bands' conductivity masses, averaged over each edge's carriers at 300 K", "program": "The DFT code and BoltzTraP2 26.3.1", "known_error": "We have no test on bands as narrow as its holes', whose masses depend strongly on the functional, and whose real carriers often hop as small polarons, while in our tests the electrons' masses of 12 semiconductors were 8% off HSE06's."}, "notes": ["A carrier's mass is the harmonic mean over directions.", "The distance to the next band is the least at one k-point, among the states within 0.1 eV of the edge.", "The remaining notes are on the crystal's structure and ground state.", "The gap in r²SCAN is typically 20 to 30% too narrow, by our tests."], "values": {"electron_mass_mₑ": 0.33, "electron_masses_by_direction_mₑ": {"along c": 0.3, "along a": 0.34, "along b": 0.36}, "electron_density_of_states_mass_mₑ": 0.33, "effective_density_of_conduction_states_at_300_K_per_cm3": 4.7e+18, "conduction_bottom_at": "Γ", "distance_to_the_next_conduction_band_eV": 1.6, "hole_mass_mₑ": 6.4, "hole_masses_by_direction_mₑ": {"along c": 3.5, "along b": 11, "along a": 11}, "hole_density_of_states_mass_mₑ": 7.8, "effective_density_of_valence_states_at_300_K_per_cm3": 5.5e+20, "valence_top_at": "Γ", "distance_to_the_next_valence_band_eV": 0.0}, "structure": {"cell": {"a": 3.399, "b": 10.485, "c": 9.242}, "sites": [["Ca", "4d", 0.1665, 0.1495, 0.25], ["Ga", "8e", 0.48, 0.6135, 0.5722], ["O", "4c", 0.2242, 0.25, 0], ["O", "4d", 0.3057, 0.8253, 0.25], ["O", "8e", 0.2948, 0.5476, 0.1039]], "relaxed_in": "r²SCAN", "starting_structure": "a calculated one from the Alexandria database"}, "ground_state": {"method": "r²SCAN", "program": "dft", "energy_above_hull_meV_per_atom": 77, "magnetic_order": "none"}, "notes_on_the_results": {"notes": ["The remaining notes are on the crystal's structure and ground state.", "The crystal lies 77 meV per atom above another structure of this formula, a measured one (COD 2002270) in space group Pna2_1."]}, "run_times": {"this_property": ["r²SCAN single point with band energies, 6 runs (28 atoms, 32 k-points): from 13 s (bands at 40 k-points) to 52 s (bands at 320 k-points) on 16 vCPUs, summing to 3.0 min.", "BoltzTraP2, band interpolation and Boltzmann transport (28 atoms, 9 bands, 536 irreducible k-points): 19 s on 4 vCPUs (AMD EPYC).", "Together these used 48 vCPU-minutes."]}}